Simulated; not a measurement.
{"step": "Al(C2H5)2(Cp)* → Al(C2H5)(Cp)* + C2H5*", "abbreviations": {"Cp": "cyclopentadienyl, C5H5"}, "face": "RuAl(100)", "about": "Part of a network of reactions for the thermal atomic layer deposition of RuAl on itself. The slab was cut from the crystal at rev-vdW-DF2's lattice (a = 2.993 Å), and is 8.8 Å thick, with its lowest 57% of atoms held and Al outermost. In rev-vdW-DF2 it had the lowest surface energy of 8 endings of 5 low-index faces that aren't polar, each in its smallest cell, at chemical potentials midway between those of the film's equilibria with its two neighbouring solids. In rev-vdW-DF2's tests of this slab with Cl, CO and an adatom, a finer k-mesh than the energies' moved an energy of adsorption by up to 0.02 eV (0.9%), a wider cell (where the site was the same) by 0.02 eV (0.9%), and more held layers by 0.02 eV (1.2%), where the percentages are of those energies' mean size.", "method": "Plane-wave PAW DFT in our DFT code. rev-vdW-DF2 made the structures and vibrations, from starts that learned potentials proposed, and r²SCAN+rVV10, optB88-vdW and RPBE are single points on those structures. optB88-vdW is close kin to rev-vdW-DF2, so their agreement shows little, and RPBE has no dispersion, so it binds large fragments too weakly. A star marks what is adsorbed. Each fragment is alone in its cell on a clean face, where a film that grows is crowded and rough. Energies are electronic, with no zero-point energy unless they say so. The slab is Al72Ru54, with its lowest 72 atoms held, in a cell of 1.61 nm² by 27.5 Å, with a dipole correction. Its k-mesh is 2×2 shifted for structures and 3×3 for energies, which are extrapolated from a Gaussian smearing of 0.2 eV. Each energy had a search for lower electronic states. rev-vdW-DF2's also tested for a magnet, and the other methods have spin only where it found one. Wavenumbers are with the slab held still, so by the reduced mass the stretch of a bond to one of its atoms is too low, by up to about half where that atom is much the lighter. Reactants and products are each at their lowest found, and apart, from runs that aren't among those timed here. Free molecules and solids were relaxed in rev-vdW-DF2 too, in cells and meshes of their own, and each method has one cutoff for them and the slab. Atoms count as bonded within 1.22 times the sum of their covalent radii plus 0.1 Å, and hollows of different stacking aren't told apart.", "search": "The learned potential PET-MAD began 18 scans and 40 guesses with the bonds half made, and refined the lowest, which it also tried at 24 other places. Another learned potential climbed from 32 copies of the lowest tops. DFT tried 2 of the lowest paths, and a lower one may exist. Moves between sites and conformers are taken to be faster than the step. One calculator jumped between all these structures, which is the likely cause of any warning on its trajectory's energy.", "known_errors": ["Against 15 barriers of small molecules on Ru, Rh, Ir and NiAl, derived from measurements (three are those of functionals that match molecular beams, one of them RPBE), the mean absolute error was 0.41 eV (46% of the mean size) in rev-vdW-DF2, 0.50 (55%) in r²SCAN+rVV10, 0.35 (39%) in optB88-vdW and 0.16 (18%) in RPBE. On average rev-vdW-DF2 put the 7 from the gas 0.56 eV (77%) too low, the 5 splittings on the surface 0.29 eV (31%) too low and the 3 recombinations 0.28 eV (22%) too high. In rev-vdW-DF2, 29 differences between them of over 0.2 eV (0.87 on average) were 58% off, and 86% had the right sign. So rev-vdW-DF2 missed our pass mark (0.2 eV and 25%, with differences under 50% off and 85% right in sign). RPBE met it. Trends between faces are barely tested. No measured case had a halogen, a precursor or a large ligand, or was on Mo or a silicide.", "In all 26 whole reactions that were checked against tabulated enthalpies (of metal halides, carbonyls and RuO₄), all four methods put the way from the gaseous precursor to the film too far uphill, by a mean 1.6 to 1.9 eV a molecule (47% to 57% of the mean size). Their spread doesn't show this error, and how it's shared among the steps is unknown.", "A random 162 steps were searched again on PET-MAD alone, about three times as hard and from another seed. In rev-vdW-DF2 its top was over 0.1 eV lower (about 14% of a typical barrier) in 24, and that much higher in 11. Only 10 of the lower ones were converged saddles that lead to the products, and those were at most 0.5 eV lower.", "As a test of the program alone, VASP made r²SCAN+rVV10 single points on the same structures for 1099 steps of smaller fragments without spin. Its barriers differed from our DFT code's by a mean 0.004 eV (0.6% of their mean size), and by at most 0.03."], "outcome": "The top is a saddle that was converged on DFT's forces, with a negative curvature along its mode. DFT relaxations from its two sides gave the structures before and after it. Those could stop at 0.05 eV/Å, so either may be a shelf and no true minimum.", "top_above_the_reactants_eV": {"rev-vdW-DF2": 0.79, "r²SCAN+rVV10": 0.84, "optB88-vdW": 0.83, "RPBE": 0.87, "range": "0.08 eV, 10% of their mean size (0.05 eV without RPBE)"}, "top_above_the_free_molecule_eV": {"rev-vdW-DF2": -1.02, "r²SCAN+rVV10": -0.93, "optB88-vdW": -1.04, "RPBE": 0.67, "range": "1.71 eV, 187% of their mean size (0.11 eV without RPBE)", "signs": "differ, but only by RPBE's"}, "reaction_energy_eV": {"rev-vdW-DF2": 0.08, "r²SCAN+rVV10": 0.14, "optB88-vdW": 0.09, "RPBE": -0.04, "range": "0.18 eV, of values near zero (0.06 eV without RPBE)", "signs": "differ, but only by RPBE's"}, "rates": {"about": "By transition-state theory, at kT/h over the highest in free energy of the top and the two sides, with no tunnelling, diffusion or count of equivalent paths. Where two fragments meet, a constant is per site, and is to be multiplied by both coverages. The adsorbate's atoms vibrate harmonically on a rigid slab, with imaginary modes and those under 50 cm⁻¹ raised to that, which understates the entropy of what is loosely bound.", "°C": [200, 300, 400], "forward": {"rev-vdW-DF2_zero_point_change_to_the_top_eV": -0.04, "rev-vdW-DF2_prefactor_over_the_top_at_300_°C_per_s": "4.7e+12", "log10_rate_constant_per_s": {"rev-vdW-DF2": [4.6, 6.1, 7.1], "r²SCAN+rVV10": [4.1, 5.7, 6.8], "optB88-vdW": [4.3, 5.8, 6.9], "RPBE": [3.8, 5.4, 6.5], "range": [0.8, 0.7, 0.6], "range_without_RPBE": [0.5, 0.4, 0.3]}}, "backward": {"rev-vdW-DF2_zero_point_change_to_the_top_eV": -0.03, "rev-vdW-DF2_prefactor_over_the_top_at_300_°C_per_s": "1.9e+12", "log10_rate_constant_per_s": {"rev-vdW-DF2": [5.0, 6.3, 7.2], "r²SCAN+rVV10": [5.1, 6.4, 7.3], "optB88-vdW": [4.7, 6.1, 7.0], "RPBE": [2.8, 4.5, 5.7], "range": [2.3, 1.9, 1.6], "range_without_RPBE": [0.4, 0.3, 0.3]}}, "from_the_gas": {"about": "Of an ideal gas that is trapped at every collision, and then either leaves or takes this step, on 15 sites a nm².", "collisions_per_site_and_s_at_10_Pa": [6600.0, 6000.0, 5500.0], "log10_chance_per_collision": {"rev-vdW-DF2": [0.0, 0.0, -0.1], "r²SCAN+rVV10": [0.0, 0.0, -0.2], "optB88-vdW": [0.0, 0.0, 0.0], "RPBE": [-13.9, -12.7, -11.8], "range": [13.9, 12.7, 11.8], "range_without_RPBE": [0.0, 0.0, 0.2]}}}, "in_rev-vdW-DF2": {"apart": {"Al(C2H5)2(Cp)*": "Al to 3 Al and 1 Ru; C to 1 Al (×3)", "Al(C2H5)(Cp)*": "Al to 4 Al and 1 Ru; C to 1 Al (×4)", "C2H5*": "C to 1 Al"}, "along_the_path": {"before": {"eV_against_the_top_on_the_structures_mesh": -0.51, "parting_Al1–C2_Å": 2.16, "bonded": "Al to 4 Al and 1 Ru; C to 1 Al (×4)"}, "top": {"eV_against_the_top_on_the_structures_mesh": 0.0, "parting_Al1–C2_Å": 3.76, "bonded": "Al to 4 Al and 1 Ru; C to 2 Al; C to 1 Al (×4)"}, "after": {"eV_against_the_top_on_the_structures_mesh": -0.67, "parting_Al1–C2_Å": 4.92, "bonded": "Al to 4 Al and 1 Ru; C to 1 Al (×5)"}}, "at_the_top": {"bonds_to_the_slab_Å": {"Al1–Ru(s)": [2.5], "Al1–Al(s)": [2.54, 2.58, 2.91, 2.96], "C2–Al(s)": [2.27, 2.33], "C16–Al(s)": [2.32], "C18–Al(s)": [2.27], "C20–Al(s)": [2.23], "C22–Al(s)": [2.19]}, "own_bonds_Å": {"C2–C5": 1.53, "Al1–C9": 2.0, "C9–C12": 1.53, "Al1–C18": 2.15, "C16–C18": 1.53, "Al1–C20": 2.18, "C18–C20": 1.6, "C20–C22": 1.55, "C16–C24": 1.4, "C22–C24": 1.42}, "bader_charge_e": -1.87, "bader_charges_e": {"Al1": 1.99, "C2": -0.73, "C5": 0.02, "C9": -0.65, "C12": 0.03, "C16": -0.35, "C18": -0.76, "C20": -0.77, "C22": -0.43, "C24": -0.07}, "work_function_eV": {"clean": 3.39, "with_it": 3.41}, "d_band_centre_of_the_bonded_atoms_when_clean_eV": -1.23, "largest_move_of_a_slab_atom_Å": 0.42, "wavenumbers_cm-1": "182i 68 83 91 94 112 121 143 160 172 195 210 215 228 237 244 254 286 304 340 357 504 535 556 584 606 708 734 748 816 885 886 901 912 932 943 955 970 983 1002 1031 1037 1052 1097 1154 1165 1181 1216 1219 1238 1328 1343 1357 1367 1391 1422 1428 1429 1443 1454 2795 2841 2873 2885 2893 2910 2917 2922 2950 2959 2987 2992 3013 3053 3073", "structure_Å": "Al1 0.00 0.00 1.65; C2 -0.92 3.62 2.01; H3 0.14 3.58 2.32; H4 -1.08 4.73 2.11; C5 -1.84 2.86 2.97; H6 -1.28 2.10 3.53; H7 -2.65 2.33 2.43; H8 -2.32 3.53 3.71; C9 1.05 0.34 3.32; H10 0.38 0.10 4.17; H11 1.78 -0.49 3.30; C12 1.78 1.65 3.58; H13 2.47 1.58 4.44; H14 2.38 1.98 2.72; H15 1.08 2.47 3.81; C16 -3.25 -1.51 2.26; H17 -4.15 -1.02 2.63; C18 -1.91 -0.76 2.27; H19 -1.86 -0.20 3.22; C20 -0.82 -1.94 2.21; H21 -0.22 -1.96 3.14; C22 -1.66 -3.24 2.16; H23 -1.24 -4.12 2.65; C24 -3.01 -2.87 2.45; H25 -3.80 -3.60 2.65; Ru(s) 0.13 0.27 -0.83; Al(s) 0.02 2.56 0.15; Al(s) 2.40 0.23 0.02; Al(s) -2.12 0.15 0.20; Al(s) 0.07 -2.07 0.17; Al(s) -1.86 4.37 0.08; Al(s) -4.01 -1.89 0.09; Al(s) -1.93 -3.98 0.12"}}, "notes": ["Whatever has over nine atoms other than H is in a wider cell than the rest. Each energy is taken against its own cell's clean slab.", "No barrier was sought between the gas and its adsorbed state."], "doubts": ["Some of these results are doubtful; see the notes after them."], "notes_on_the_results": {"doubts": ["Al(C2H5)2(Cp)* has a ring that lies on the slab, and holds its Al by only one carbon, so it's well on the way to splitting."]}, "run_times": ["a search for a fragment's poses with the learned potential PET-MAD (151 atoms): 2,889 s on 16 vCPUs (AMD EPYC).", "a search for a step's saddles with the learned potential PET-MAD (151 atoms): 4,004 s on 16 vCPUs (AMD EPYC).", "rev-vdW-DF2 search for a saddle and its ends in our DFT code, with the learned potential PET-MAD choosing the steps (151 atoms): 1,792 s on 16 vCPUs (AMD EPYC).", "rev-vdW-DF2 relaxation of a slab in our DFT code (126 atoms): 84 s on 16 vCPUs (AMD EPYC).", "rev-vdW-DF2 single point on a slab in our DFT code, with a search for lower electronic states, 3 runs (126 to 151 atoms): 52 to 442 s each on 16 vCPUs (AMD EPYC).", "r²SCAN+rVV10 single point on a slab in our DFT code, with a search for lower electronic states, 2 runs (126 to 151 atoms): 325 to 374 s each on 16 vCPUs (AMD EPYC).", "optB88-vdW single point on a slab in our DFT code, with a search for lower electronic states, 2 runs (126 to 151 atoms): 91 to 137 s each on 16 vCPUs (AMD EPYC).", "RPBE single point on a slab in our DFT code, with a search for lower electronic states, 2 runs (126 to 151 atoms): 63 to 90 s each on 16 vCPUs (AMD EPYC).", "searches for saddles and their ends with a learned potential, and not DFT (151 atoms): 39 s on one shared H100.", "rev-vdW-DF2 force constants of an adsorbate by finite differences in our DFT code, 5 runs (151 atoms): 962 to 1,214 s each on 16 vCPUs (AMD EPYC, Intel Xeon)."]}